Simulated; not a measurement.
{"formula": "MgNiRhZn", "space_group": "F-43m", "property": "Bader charges", "method": {"name": "r²SCAN, with Bader's analysis of the density", "program": "our DFT code", "known_error": "In our tests on over 100 crystals, our DFT code's and VASP's mean charges of an element differed by 0.01 e in the median, and by about 0.3 e at most, in perchlorates, where our DFT code's match a calculation with all the electrons."}, "notes": ["A Bader charge is not an oxidation state: in a salt it's usually smaller, and in an alloy it also counts how the atoms share the space.", "Our own script averages the atoms' charges, and gives any maximum of the density on a bond between two like atoms of a non-metal or metalloid to those atoms.", "Electrons between the atoms, as in an electride, count as an atom's unless the density has a maximum there."], "values": {"mean_charges_e": {"Mg": 1.59, "Ni": -0.53, "Rh": -1.22, "Zn": 0.16}, "mean_basin_volumes_Å3": {"Mg": 4.9, "Ni": 15.0, "Rh": 20.5, "Zn": 12.3}}, "structure": {"cell": {"a": 5.954}, "sites": [["Mg", "4a", 0, 0, 0], ["Ni", "4c", 0.25, 0.25, 0.25], ["Rh", "4d", 0.75, 0.75, 0.75], ["Zn", "4b", 0.5, 0.5, 0.5]], "relaxed_in": "r²SCAN", "starting_structure": "a calculated one from the Open Quantum Materials Database"}, "ground_state": {"method": "r²SCAN", "program": "our DFT code", "energy_above_hull_meV_per_atom": 16, "magnetic_order": "none"}, "run_times": {"this_property": ["Our DFT code, r²SCAN single point with Bader charges (4 atoms, 16×16×16 k-mesh): 16 s on 4 vCPUs (AMD EPYC)."]}}